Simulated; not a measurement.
{"formula": "Ti2TlC", "space_group": "P6_3/mmc", "property": "electric field gradients and quadrupole couplings", "method": {"name": "r²SCAN", "program": "dft", "known_error": "In our tests on 74 crystals, 83 quadrupole couplings of various elements lay typically 10% from the measured ones, and within 25% four times in five, though small ones can be far off."}, "notes": ["The gradients are for atoms at rest. Vzz is the tensor's principal value of largest size. A coupling is the size of eQVzz/h, for the isotope's tabulated quadrupole moment Q (Stone, IAEA, INDC(NDS)-0833, 2021).", "Spin–orbit coupling is left out, which can move the gradients at and beside Tl. In our tests it moved some heavy elements' by next to nothing, and Bi's in Bi₂Se₃ by over half.", "We haven't compared a gradient at Tl with measurement, so the known error doesn't cover it."], "caution": "Some of these results are doubtful; see the notes after them.", "structure": {"cell": {"a": 3.161, "c": 14.119}, "sites": [["Ti", "4f", "1/3", "2/3", 0.5777], ["Tl", "2c", "1/3", "2/3", 0.25], ["C", "2a", 0, 0, 0]], "relaxed_in": "r²SCAN", "starting_structure": "a calculated one from the Materials Project"}, "values": {"sites": {"Ti": {"Vzz_1e21_V_per_m2": 2.76, "asymmetry": 0.0, "Vzz_axis": "along c", "isotope": "49Ti", "quadrupole_coupling_size_MHz": 16.5, "highest_NQR_line_MHz": 3.53}, "Tl": {"Vzz_1e21_V_per_m2": -60.2, "asymmetry": 0.0}, "C": {"Vzz_1e21_V_per_m2": 0.19, "asymmetry": 0.0}}}, "ground_state": {"method": "r²SCAN", "program": "dft", "energy_above_hull_meV_per_atom": 0, "magnetic_order": "none"}, "notes_on_the_results": {"notes": ["At Tl and C, a coarser mesh of k-points may change the gradient by up to a quarter, or by 0.04 × 10²¹ V/m² where it is small."]}, "run_times": {"this_property": ["r²SCAN single point with electric field gradients (8 atoms, 4,056 k-points): 7 s on 16 vCPUs (AMD EPYC).", "r²SCAN single point with electric field gradients (8 atoms, 2,000 k-points): 15 s on 4 vCPUs (AMD EPYC).", "Together these used 2.9 vCPU-minutes."]}}